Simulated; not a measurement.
{"formula": "CuNi2Br6", "space_group": "P-1", "property": "effective masses", "method": {"name": "r²SCAN+U+rVV10 without spin–orbit coupling or phonons, as the bare bands' conductivity masses, averaged over each edge's carriers at 300 K", "program": "The DFT code and BoltzTraP2 26.3.1"}, "notes": ["A carrier's mass is the harmonic mean over directions.", "The distance to the next band is the least at one k-point, among the states within 0.1 eV of the edge.", "The moments are held in their order, which a real crystal may have lost at 300 K. Another order, even of nearly the same energy, can halve or double a heavy mass.", "The magnetic cell is 4 times as large as the crystal's primitive cell. That folds the bands, so the next band can be the same one, brought from another wavevector.", "These masses can depend strongly on the U, and with the same U two codes differed by a quarter in one of our tests. Real carriers in such a crystal may hop as small polarons, which are left out.", "The remaining notes are on the crystal's structure and ground state.", "r²SCAN binds monovalent Cu in halides too weakly against divalent Cu and the metal, by 0.3 to 0.5 eV for each Cu atom in our tests against measurement. So it makes the real CuCl, CuBr and CuI unstable, and halides with less Cu too stable.", "r²SCAN+U+rVV10 can choose the wrong magnetic order, or give one to a crystal that really has none."], "caution": "Some of these results are doubtful; see the notes after them.", "values": {"electron_mass_mₑ": 7.2, "electron_masses_by_direction_mₑ": {"at 25° from [110]": 2.9, "at 19° from c": 21, "at 26° from the normal to the bc plane": 35}, "electron_mass_within_layers_mₑ": 6.2, "electron_density_of_states_mass_mₑ": 6.0, "effective_density_of_conduction_states_at_300_K_per_cm3": 3.7e+20, "distance_to_the_next_conduction_band_of_its_spin_eV": 0.01, "hole_mass_mₑ": 1.7, "hole_masses_by_direction_mₑ": {"at 2° from the normal to the bc plane": 0.7, "at 18° from the normal to the ac plane": 5.1, "at 10° from c": 7.2}, "hole_mass_within_layers_mₑ": 1.3, "hole_density_of_states_mass_mₑ": 2.3, "effective_density_of_valence_states_at_300_K_per_cm3": 8.9e+19, "distance_to_the_next_valence_band_of_its_spin_eV": 0.05}, "structure": {"cell": {"a": 3.696, "b": 7.167, "c": 8.705, "alpha": 73.74, "beta": 89.67, "gamma": 77.55}, "sites": [["Cu", "1a", 0, 0, 0], ["Ni", "2i", 0.3195, 0.3368, 0.6684], ["Br", "2i", 0.0603, 0.9271, 0.2996], ["Br", "2i", 0.2986, 0.4002, 0.3663], ["Br", "2i", 0.3132, 0.2717, 0.9678]], "relaxed_in": "r²SCAN+U+rVV10 (U = 2.4 eV on Ni)", "starting_structure": "a calculated one from the Alexandria database"}, "ground_state": {"method": "r²SCAN+U+rVV10", "program": "dft", "energy_above_hull_meV_per_atom": 16, "magnetic_order": "antiferromagnetic", "kind_of_order_is_decided_in_this_method": false}, "notes_on_the_results": {"notes": ["The gap of these bands, 0.52 eV, is well under HSE06's, 1.93, but HSE06 can overstate the gaps of such compounds, so either may be the nearer.", "The real crystal may be a metal, without these band edges.", "The remaining notes are on the crystal's structure and ground state.", "The crystal's relaxation began in space group C2/m with 9 atoms in the primitive cell, and didn't keep that symmetry.", "The crystal has moments on Cu, which has no U, and in our tests on such compounds the gap in r²SCAN+U+rVV10 was typically a third of HSE06's."], "on_the_method": {"known_error": "We have no test on magnets or on bands as narrow as its electrons', whose masses depend strongly on the functional and the U, and whose real carriers often hop as small polarons."}}, "run_times": {"this_property": ["r²SCAN+U+rVV10 single point with band energies, 9 runs (36 atoms, 192 k-points, spin-polarised): from 3.1 min (bands at 138 k-points) to 12 min (bands at 37 k-points) on 16 vCPUs, summing to 59 min.", "BoltzTraP2, band interpolation and Boltzmann transport (36 atoms, 14 bands, 547 irreducible k-points): 7 s on 4 vCPUs (AMD EPYC).", "Together these used 16 vCPU-hours."]}}